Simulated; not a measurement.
{"formula": "Zr6PtIn2", "space_group": "P-62m", "property": "plasma frequency and Fermi velocity", "method": {"name": "r²SCAN", "program": "The DFT code and BoltzTraP2 26.3.1", "known_error": "In our tests on 28 metals, its plasma frequencies missed the measured ones by 13% in the median and were mostly too high, most of all in the magnets Fe and FeSn, at 1.7 and 2.6 times the measured."}, "notes": ["BoltzTraP2 interpolated the bands from 1630 irreducible k-points. The sums over the Fermi surface are at 300 K, without spin–orbit coupling. The plasma frequency is Drude's, unscreened. All electrons are taken to have one mean free path λ, which isn't calculated. Correlations that make electrons heavier are left out.", "These are the figures of the magnetic order that is given, and can change much with that order."], "caution": "The crystal's structure or ground state is in some doubt; see the notes after the results.", "structure": {"cell": {"a": 8.169, "c": 3.474}, "sites": [["Zr", "3f", 0.3957, 0, 0], ["Zr", "3g", 0.7438, 0, 0.5], ["Pt", "1a", 0, 0, 0], ["In", "2d", "1/3", "2/3", 0.5]], "relaxed_in": "r²SCAN", "starting_structure": "a calculated one from the Alexandria database"}, "values": {"plasma_frequency_eV": 2.24, "rms_fermi_velocity_1e5_m_per_s": 2.21, "resistivity_times_mean_free_path_1e-16_ohm_m2": 24.0, "lowest_plasma_frequency_eV": 1.68, "highest_plasma_frequency_eV": 3.07, "resistivity_times_mean_free_path_along_best_axis_1e-16_ohm_m2": 14.9, "resistivity_times_mean_free_path_along_worst_axis_1e-16_ohm_m2": 34.5}, "ground_state": {"method": "r²SCAN", "program": "dft", "energy_above_hull_meV_per_atom": 15, "magnetic_order": "antiferromagnetic", "kind_of_order_is_decided_in_this_method": false}, "notes_on_the_results": {"notes": ["The plasma frequency is 1.68 eV in the ab plane and 3.07 along c, with a root mean square of 2.24. On their own k-mesh, these sums have 0.88 states per eV and atom at the Fermi level.", "The resistivity times λ is 34.5 × 10⁻¹⁶ Ω m² in the ab plane and 14.9 along c, with a harmonic mean of 24.0.", "The remaining notes are on the crystal's structure and ground state.", "The magnetic order is undecided, since the lowest states are too close to rank with confidence. DFT often gives a metal weak moments that the real one lacks, so this one's may not be real."]}, "run_times": {"this_property": ["r²SCAN single point with band energies, 13 runs (18 atoms, 252 k-points, spin-polarised): from 1.9 min (bands at 45 k-points) to 4.3 min (bands at 320 k-points) on 16 vCPUs (AMD EPYC), summing to 44 min.", "BoltzTraP2, band interpolation and Boltzmann transport, 5 runs (18 atoms, 28 bands): from 5 s (45 irreducible k-points) to 24 s (1,630 irreducible k-points) on 4 vCPUs (AMD EPYC), summing to 49 s.", "Together these used 12 vCPU-hours."]}}